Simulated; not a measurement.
{"formula": "Nb6C5", "space_group": "C2/m", "property": "phonon spectrum", "method": {"name": "harmonic phonons by finite displacements in r²SCAN", "program": "The DFT code for the forces and phonopy 4.13 for the interpolation, with our own scripts for the force constants and sums", "known_error": "In our tests on crystals that r²SCAN makes metals without moments, the entropy at 298 K was typically 2% from the measured one and at worst 13% too low (13 crystals), the highest optical frequency at Γ, without any longitudinal shift, typically 4% and at worst 14% (14), and the zone's boundary wasn't tested."}, "notes": ["The force constants are from frozen waves at 6 distinct wavevectors, on a superlattice that is at least 10 Å across.", "The electrons are smeared by 0.15 eV, which weakens any anomaly that comes from the Fermi surface.", "The sums over the modes are given whether or not the crystal survives to each temperature, and leave out anharmonicity, thermal expansion and the electrons' part.", "The k-points can move a metal's low modes far: in our tests a denser mesh raised one by half in one metal, and made a large imaginary one real in another.", "An instability that the Fermi surface causes between the calculated wavevectors could be missed, as could a weak one to a uniform strain.", "The Debye temperature is that of a Debye spectrum with the same mean frequency, and can lie far from the usual one, which rests on the sound waves.", "The dispersion's lines are in the reciprocal axes of the conventional cell, and run from Γ up to the wave that doubles the primitive cell. A point with * is interpolated, which is least sure for the lowest branches, and can make a real mode imaginary.", "Wavevectors q are in the reciprocal axes of the conventional cell. After ≡ comes the shortest equivalent one."], "caution": "The crystal's structure or ground state is in some doubt; see the notes after the results.", "structure": {"cell": {"a": 5.491, "b": 9.49, "c": 5.48, "beta": 109.68}, "sites": [["Nb", "4i", 0.2356, 0, 0.7645], ["Nb", "8j", 0.2405, 0.1766, 0.2465], ["C", "2a", 0, 0, 0], ["C", "4g", 0, 0.3331, 0], ["C", "4h", 0, 0.1647, 0.5]], "relaxed_in": "r²SCAN", "starting_structure": "a measured one from the Crystallography Open Database"}, "values": {"has_imaginary_modes": false, "highest_frequency_cm-1": 696, "optical_frequencies_at_gamma_cm-1": [160, 173, 174, 189, 200, 210, 222, 227, 227, 228, 234, 253, 260, 272, 272, 516, 541, 544, 545, 585, 593, 594, 607, 611, 613, 623, 638, 648, 655, 695], "frequencies_at_zone_boundary_cm-1": {"q = (0, 0, 1/2)": [122, 127, 150, 156, 162, 171, 194, 204, 206, 215, 228, 232, 240, 241, 242, 244, 261, 278, 518, 544, 545, 547, 559, 573, 584, 603, 613, 619, 634, 648, 650, 652, 688], "q = (1, 0, 0) ≡ (0, 1, 0)": [132, 136, 148, 150, 171, 176, 179, 185, 204, 215, 227, 228, 241, 241, 246, 259, 260, 276, 500, 527, 536, 538, 584, 594, 602, 604, 613, 620, 622, 639, 648, 650, 686], "q = (1/2, 1/2, 0)": [134, 137, 153, 158, 168, 181, 198, 204, 206, 213, 213, 216, 238, 245, 249, 257, 258, 267, 519, 536, 540, 553, 566, 572, 582, 589, 606, 623, 637, 638, 649, 657, 693], "q = (1/2, 1/2, 1/2)": [145, 153, 154, 168, 175, 180, 181, 191, 199, 214, 219, 222, 223, 232, 248, 259, 268, 280, 506, 524, 533, 551, 568, 595, 596, 605, 611, 617, 622, 628, 650, 672, 694], "q = (1, 0, 1/2) ≡ (0, 1, 1/2)": [155, 159, 168, 169, 173, 191, 197, 198, 204, 204, 208, 215, 216, 229, 253, 264, 264, 266, 508, 539, 543, 549, 571, 580, 583, 586, 608, 609, 636, 641, 652, 660, 696]}, "dispersion_cm-1": {"(ζ, 0, 0)": {"ζ = 0": [0, 0, 0, 160, 173, 174, 189, 200, 210, 222, 227, 227, 228, 234, 253, 260, 272, 272, 516, 541, 543, 545, 585, 593, 594, 607, 611, 613, 623, 638, 648, 655, 695], "ζ = 1/2*": [131, 132, 159, 165, 174, 189, 191, 198, 201, 209, 216, 220, 243, 244, 248, 255, 260, 263, 516, 534, 543, 552, 570, 571, 590, 591, 605, 608, 638, 643, 651, 657, 692], "ζ = 1": [132, 136, 148, 150, 171, 176, 179, 185, 204, 215, 227, 228, 241, 241, 246, 259, 260, 276, 500, 527, 536, 538, 584, 594, 602, 604, 613, 620, 622, 639, 648, 650, 686]}, "(0, ζ, 0)": {"ζ = 0": [0, 0, 0, 160, 173, 174, 189, 200, 210, 222, 227, 227, 228, 234, 253, 260, 272, 272, 516, 541, 543, 545, 585, 593, 594, 607, 611, 613, 623, 638, 648, 655, 695], "ζ = 1/2*": [78, 86, 125, 154, 173, 184, 185, 195, 208, 211, 218, 222, 238, 242, 245, 261, 267, 278, 508, 537, 541, 547, 570, 595, 601, 603, 608, 612, 631, 644, 648, 649, 691], "ζ = 1": [132, 136, 148, 150, 171, 176, 179, 185, 204, 215, 227, 228, 241, 241, 246, 259, 260, 276, 500, 527, 536, 538, 584, 594, 602, 604, 613, 620, 622, 639, 648, 650, 686]}, "(0, 0, ζ)": {"ζ = 0": [0, 0, 0, 160, 173, 174, 189, 200, 210, 222, 227, 227, 228, 234, 253, 260, 272, 272, 516, 541, 543, 545, 585, 593, 594, 607, 611, 613, 623, 638, 648, 655, 695], "ζ = 1/4*": [76, 79, 121, 168, 168, 172, 184, 191, 220, 221, 222, 227, 229, 239, 248, 257, 265, 277, 517, 541, 544, 546, 576, 580, 589, 603, 612, 623, 630, 643, 646, 653, 691], "ζ = 1/2": [122, 127, 150, 156, 162, 171, 194, 204, 206, 215, 228, 232, 240, 241, 242, 244, 261, 278, 518, 544, 545, 547, 559, 573, 584, 603, 613, 619, 634, 648, 650, 652, 688]}}, "density_of_states": {"bin_width_cm-1": 40, "percent_of_modes": [0, 0, 2, 7, 15, 17, 13, 0, 0, 0, 0, 0, 3, 9, 10, 13, 8, 3]}, "mean_frequency_cm-1": 383, "mean_frequency_by_element_cm-1": {"Nb": 213, "C": 587}, "debye_temperature_of_the_mean_frequency_K": 735, "widest_gap_cm-1": 217, "branch_groups": [{"branches": 18, "range_cm-1": [0, 283], "kinetic_energy_percent": {"Nb": 98}}, {"branches": 14, "range_cm-1": [500, 672], "kinetic_energy_percent": {"C": 97}}, {"branches": 1, "range_cm-1": [686, 696], "kinetic_energy_percent": {"C": 97}}], "zero_point_energy_meV_per_atom": 71.2, "vibrational_free_energy_meV_per_atom": {"50 K": 71, "100 K": 70, "200 K": 63, "298 K": 48, "600 K": -31, "1000 K": -191}, "vibrational_entropy_J_per_K_mol_atoms": {"50 K": 0.5, "100 K": 3.5, "200 K": 10.9, "298 K": 17.4, "600 K": 32.1, "1000 K": 44.2}, "isochoric_heat_capacity_J_per_K_mol_atoms": {"50 K": 1.8, "100 K": 7.2, "200 K": 14.3, "298 K": 18.4, "600 K": 22.9, "1000 K": 24.2}, "isochoric_specific_heat_at_298_K_J_per_g_K": 0.328, "mean_on_site_force_constant_N_per_m": {"Nb": 278, "C": 249}, "rms_displacement_along_one_axis_at_298_K_Å": {"Nb": 0.05, "C": 0.059}, "rms_displacement_along_one_axis_at_0_K_Å": {"Nb": 0.031, "C": 0.05}, "rms_displacement_by_axis_at_298_K_Å": {"Nb": {"a": 0.05, "b": 0.05, "c": 0.049}, "C": {"a": 0.059, "b": 0.059, "c": 0.059}}}, "ground_state": {"method": "r²SCAN", "program": "dft", "energy_above_hull_meV_per_atom": 0, "magnetic_order": "none"}, "notes_on_the_results": {"notes": ["The zone's boundary is listed only where a wave doubles the cell. The softest mode there has 94% of its kinetic energy on Nb, and moves the atoms mostly along b.", "The remaining notes are on the crystal's structure and ground state.", "Learned potentials relaxed some other structures of this formula and put them higher, and DFT didn't calculate them, so one may still be lower."]}, "run_times": {"this_property": ["r²SCAN single point, 90 runs: from 16 s (11 atoms, 768 k-points) to 2.6 min (22 atoms, 384 k-points) on 16 vCPUs, summing to 85 min.", "phonopy, phonon spectrum and thermal properties from given force constants (11 atoms): 3 s on 4 vCPUs (Intel Xeon).", "phonopy, phonon density of states from given force constants (11 atoms): 2 s on 4 vCPUs (Intel Xeon).", "phonopy, phonon dispersion from given force constants (11 atoms): 1 s on 4 vCPUs (Intel Xeon).", "Together these used 23 vCPU-hours."]}}